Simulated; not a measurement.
{"formula": "Sc8InAl2", "space_group": "Immm", "property": "plasma frequency and Fermi velocity", "method": {"name": "r²SCAN", "program": "The DFT code and BoltzTraP2 26.3.1", "known_error": "In our tests on 28 metals, its plasma frequencies missed the measured ones by 13% in the median and were mostly too high, most of all in the magnets Fe and FeSn, at 1.7 and 2.6 times the measured."}, "notes": ["BoltzTraP2 interpolated the bands from 3500 irreducible k-points. The sums over the Fermi surface are at 300 K, without spin–orbit coupling. The plasma frequency is Drude's, unscreened. All electrons are taken to have one mean free path λ, which isn't calculated. Correlations that make electrons heavier are left out.", "These are the figures of the magnetic order that is given, and can change much with that order.", "The remaining notes are on the crystal's structure and ground state.", "r²SCAN can give a metal moments that are too large, or that the real one lacks, and can choose the wrong order."], "structure": {"cell": {"a": 4.708, "b": 7.562, "c": 14.042}, "sites": [["Sc", "4g", 0, 0.3011, 0], ["Sc", "4i", 0, 0, 0.1514], ["Sc", "8l", 0, 0.2155, 0.3429], ["In", "2b", 0, 0.5, 0.5], ["Al", "4j", 0.5, 0, 0.3078]], "relaxed_in": "r²SCAN", "starting_structure": "a calculated one from the Alexandria database"}, "values": {"plasma_frequency_eV": 1.33, "rms_fermi_velocity_1e5_m_per_s": 1.46, "resistivity_times_mean_free_path_1e-16_ohm_m2": 46.4, "lowest_plasma_frequency_eV": 0.84, "highest_plasma_frequency_eV": 1.68, "resistivity_times_mean_free_path_along_best_axis_1e-16_ohm_m2": 33.2, "resistivity_times_mean_free_path_along_worst_axis_1e-16_ohm_m2": 104}, "ground_state": {"method": "r²SCAN", "program": "dft", "energy_above_hull_meV_per_atom": 80, "magnetic_order": "antiferromagnetic"}, "notes_on_the_results": {"notes": ["The plasma frequency is 1.68 eV along b, 1.33 along a and 0.84 along c, with a root mean square of 1.33. On their own k-mesh, these sums have 0.72 states per eV and atom at the Fermi level.", "The resistivity times λ is 33.2 × 10⁻¹⁶ Ω m² along b, 40.0 along a and 104 along c, with a harmonic mean of 46.4."]}, "run_times": {"this_property": ["r²SCAN single point with band energies, 19 runs (22 atoms, 216 k-points, spin-polarised): from 49 s (bands at 40 k-points) to 2.9 min (bands at 528 k-points) on 16 vCPUs, summing to 40 min.", "BoltzTraP2, band interpolation and Boltzmann transport, 5 runs (22 atoms): from 3 s (28 bands, 40 irreducible k-points) to 16 s (30 bands, 1,305 irreducible k-points) on 4 vCPUs (Intel Xeon), summing to 36 s.", "BoltzTraP2, band interpolation and Boltzmann transport (22 atoms, 30 bands, 3,500 irreducible k-points): 64 s on 32 vCPUs (AMD EPYC).", "Together these used 11 vCPU-hours."]}}